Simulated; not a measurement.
{"formula": "La2PdPtO6", "space_group": "C2/m", "property": "refractive index and optical absorption", "method": {"name": "r²SCAN by independent particles, moved to HSE06's gap, without excitons, local fields, phonons or spin–orbit coupling", "program": "dft", "known_error": "In our tests on 54 crystals with direct gaps over 1.2 eV, it missed the refractive index measured below the gap by 3% on average, while Abbe numbers were about a quarter too high, and absorption near the edge was often only half the measured."}, "notes": ["The onsets share the error of HSE06's gap. We have no test on such crystals, and in our tests on nine compounds of Pd, Pt or Ir without moments, none an oxide, fluoride or chloride, HSE06 missed the measured gap by 0.3 eV on average, either way."], "caution": "Some of these results are doubtful; see the notes after them.", "structure": {"cell": {"a": 10.638, "b": 5.369, "c": 5.138, "beta": 112.42}, "sites": [["La", "4i", 0.2344, 0, 0.7194], ["Pd", "2a", 0, 0, 0], ["Pt", "2d", 0, 0.5, 0.5], ["O", "4i", 0.3048, 0, 0.2145], ["O", "8j", 0.0805, 0.2487, 0.3144]], "relaxed_in": "r²SCAN", "starting_structure": "a calculated one from the Alexandria database"}, "values": {"refractive_index_at_long_wavelengths": 2.44, "electronic_permittivity": 5.97, "refractive_index_at_589_nm": 2.58, "refractive_index_at_589_nm_by_polarisation": {"nearly perpendicular to the bc plane": 2.48, "along b": 2.6, "at 8° from c": 2.65}, "birefringence_at_long_wavelengths": 0.116, "birefringence_at_589_nm": 0.161, "abbe_number": null, "onset_of_direct_absorption_at_1_per_μm_eV": 3.12, "onset_above_band_gap_eV": 0.78, "onset_of_direct_absorption_at_10_per_μm_eV": 3.42, "direct_absorption_at_589_nm_per_μm": 0, "efficiency_of_an_ideal_solar_cell_0.5_μm_thick_by_direct_absorption_percent": 3.6}, "ground_state": {"method": "r²SCAN", "program": "dft", "energy_above_hull_meV_per_atom": 58, "magnetic_order": "none"}, "notes_on_the_results": {"notes": ["Every transition is moved up by 1.36 eV, which makes the least direct gap 2.33 eV, as in HSE06. That is also its band gap.", "The transition across r²SCAN's least direct gap, at Γ, is forbidden or nearly so: its Kane energy 2|p|²/m is under 0.01 eV. The first transition at that point whose mean Kane energy is 1 eV or more lies 1.80 eV higher.", "Direct absorption that is under 1 per μm, but can still matter in a thick piece, begins at the least direct gap of 2.33 eV.", "Some polarisation reaches 1 per μm at 3.04 eV, and at 3.24 eV all of them do, a spread of 0.20 eV. The first polarisation lies nearly perpendicular to the ab plane and the last at 11° from a, 87° apart.", "Up to 9 eV, the mean ε₂, smoothed by 0.1 eV, has peaks of 4.7 at 4.0 eV, 6.4 at 4.9 eV and 6.5 at 7.0 eV.", "The mean index rises by 0.1235 from 656 to 486 nm, for an Abbe number of 12.8, which doesn't count, since the crystal absorbs at or near those wavelengths.", "Sunlight (AM1.5G) offers 8.5 mA/cm² above the band gap of 2.33 eV, of which a film 500 nm thick on a mirror, with no reflection at its front, absorbs 2.0. With only the radiative loss of a perfect absorber with that gap, a film's efficiency would be 3.6%. That is as uncertain as the absorption near the edge.", "The shift exceeds the gap that it corrects, so the strength of the absorption near the edge is uncertain. If p, d or f levels of Pt form a band edge, spin–orbit coupling mixes them, which can brighten a weak or forbidden transition, though not one that parity forbids, and can shrink the spread between polarisations. r²SCAN misplaces the f levels of La, so the transitions from or to them are unreliable.", "The remaining notes are on the crystal's structure and ground state.", "In our tests on compounds of Rh, Ir, Pd, Pt or Au with oxygen or a halogen, so narrow a gap in r²SCAN was typically 45 to 65% narrower than HSE06's, which may itself be too wide."]}, "run_times": {"this_property": ["HSE06 single point with band energies (10 atoms, 135 k-points, bands at 3 k-points): 33 s on 16 vCPUs (AMD EPYC).", "r²SCAN single point with independent-particle optics, 2 runs (10 atoms, 216 k-points): 27 s (1 k-point for the optics, 48 empty bands) and 5.1 min (64 empty bands, k·p interpolation between the k-points) on 4 vCPUs (AMD EPYC).", "Together these used 31 vCPU-minutes."]}}